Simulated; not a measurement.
{"formula": "LaAuSi", "space_group": "P-6m2", "property": "band gap", "method": {"name": "HSE06, without phonons or spin–orbit coupling", "program": "dft", "known_error": "In our tests HSE06 closed several narrow gaps, of up to 0.3 eV, and an optical one of 0.75 eV. A zero can also be false where the real crystal has a lower symmetry."}, "caution": "The crystal's structure or ground state is in some doubt; see the notes after the results.", "values": {"band_gap_eV": 0.0, "band_gap_with_spin_orbit_eV": null}, "structure": {"cell": {"a": 4.34, "c": 4.313}, "sites": [["La", "1a", 0, 0, 0], ["Au", "1d", "1/3", "2/3", 0.5], ["Si", "1f", "2/3", "1/3", 0.5]], "relaxed_in": "r²SCAN", "starting_structure": "a calculated one from the Alexandria database"}, "ground_state": {"method": "r²SCAN", "program": "dft", "energy_above_hull_meV_per_atom": 13, "band_gap_eV": 0.0, "band_gap_with_spin_orbit_eV": 0.0, "magnetic_order": "none"}, "notes_on_the_results": {"notes": ["HSE06 with spin–orbit coupling wasn't run, since so plain a metal would have no gap with it either.", "The remaining notes are on the crystal's structure and ground state.", "The crystal lies 13 meV per atom above another structure of this formula, one built by analogy with a form of YAuSi, in space group P6_3/mmc."]}, "run_times": {"this_property": ["HSE06 single point with band energies (3 atoms, 252 k-points, bands at 5 k-points): 25 s on 16 vCPUs (Intel Xeon)."]}}